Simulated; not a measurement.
{"material": "amorphous Zr₆₄Lu₁₈La₁₃Hf₅ oxide", "family": "amorphous high-κ oxides", "design": {"base": "Zr", "second": "Lu", "second_percent": 18, "third": "Hf", "third_percent": 5, "fourth": "La", "fourth_percent": 13, "nitrogen": 0}, "nominal_atomic_percent": {"Hf": 1.76, "La": 4.57, "Lu": 6.33, "O": 64.85, "Zr": 22.5}, "method": "One cell of this glass, which learned potentials quenched from the melt and DFT then relaxed. One cell's values scatter about the glass's. Springs kept the hot anions from pairing. So fast a quench leaves more disorder than a real glass has, and the composition may really crystallise or unmix. VASP then calculated the cells in r²SCAN+rVV10 at one k-point, without spin. A cell counts as relaxed if no force is over 0.15 eV/Å. A learned potential proposes how the ions follow a strain or a field, and directions in which it slides are pinned. That can leave one cell's modulus a fifth too high. The moduli are Voigt's averages, an upper bound. Neighbours are counted within 1.32 times the cation's usual distance to its three nearest anions, and their means are over the cations. The mean bond length averages each kind of bond's median. The formation energy is from the elements' crystals and molecules, whose runs had their own cutoff and k-meshes, with no correction. The electrons' responses are plain r²SCAN's. The spectrum is of independent electrons on a finer mesh, with the empty bands raised by HSE06's shift. Tauc's line is fitted where α is 30,000 to 200,000 per cm, and no gap is given where it ends well below the cells' lowest transitions. The index is at 633 nm, from ε∞ in a finite field, with that spectrum's dispersion.", "check_against_measurements": {"summary": "Against measurements on dense films and bulk glasses of oxides and oxynitrides, this method's mean error, and its root-mean-square error in a change, were: density 1% low and 5% (45 cases); Young's modulus 18% low and 21% (29 cases); index 1% high and 3% (34 cases); dielectric constant κ 3% low and 37% (76 cases); Tauc gap 13% low and 23% (31 cases, and 1 with no value). Over amorphous materials of all sorts, they were 1% high and 2% for 50 bond lengths, and 1% high and 13% for 53 coordination numbers. No formation energy or thermal conductivity was compared.", "properties": {"density": {"bar": "met", "least_change_taken_as_resolved": "12%"}, "Young's modulus": {"bar": "missed, with an error in a change of 21% (23% among films), against a bar of 11% and 64% for predicting no change", "least_change_taken_as_resolved": "26%"}, "refractive index": {"bar": "missed, with an error in a change of 4.1% among films, against a bar of 3.5% and 19% for predicting no change", "least_change_taken_as_resolved": "7%"}, "dielectric constant κ": {"bar": "missed, with an error in a change of 37% (45% among films), against a bar of 15% and 90% for predicting no change", "least_change_taken_as_resolved": "57%"}, "Tauc gap": {"bar": "missed, with an error in a change of 23%, against a bar of 9% and 39% for predicting no change", "least_change_taken_as_resolved": "26%"}, "mean bond length": {"bar": "missed, with an error in a change of 2.7% among films, against a bar of 2% and 22% for predicting no change", "least_change_taken_as_resolved": "4%"}, "mean coordination number": {"bar": "missed, with an error in a change of 13% (15% among films), against a bar of 10% and 69% for predicting no change", "least_change_taken_as_resolved": "17%"}}}, "known_limit": "In the comparison with measurements, five of nine films with much La or Zr had a calculated κ of 1.6 to 1.8 times the measured one, though two of LaLuO₃ had a third too little. So a rise in κ that comes from adding either may not be real.", "atoms_in_the_cell": {"Hf": 2, "La": 5, "Lu": 7, "O": 66, "Zr": 22}, "density_g_per_cm3": 6.314, "youngs_modulus_gpa": 116.399, "mean_coordination": 6.417, "mean_bond_length_angstrom": 2.214, "formation_energy_ev_per_atom": -3.693, "static_dielectric_constant": 22.588, "refractive_index": 2.095, "tauc_gap_ev": 5.133, "bulk_modulus_gpa": 100.709, "shear_modulus_gpa": 44.516, "electronic_dielectric_constant": 4.249, "hse06_gap_between_levels_at_gamma_ev": 5.032, "failures": [], "structure_from_the_learned_potential": {"cubic_cell_side_angstrom": 11.199, "positions_angstrom": {"Hf": [[4.642, 7.704, 9.431], [2.834, 4.896, 3.391]], "La": [[9.851, 8.834, 0.627], [1.769, 9.817, 9.236], [9.401, 5.003, 10.899], [1.809, 11.045, 1.859], [7.108, 10.487, 9.318]], "Lu": [[6.731, 5.776, 7.759], [3.784, 7.994, 4.195], [7.051, 8.697, 6.368], [1.088, 10.329, 5.261], [7.181, 0.817, 1.147], [6.232, 3.522, 10.628], [3.712, 4.386, 8.167]], "O": [[3.058, 11.068, 5.397], [8.536, 10.403, 2.026], [10.279, 6.934, 9.929], [3.32, 10.614, 0.102], [0.811, 10.873, 7.284], [2.465, 2.747, 7.206], [0.456, 7.715, 7.854], [10.718, 6.799, 4.974], [6.891, 5.342, 0.341], [10.649, 4.487, 8.63], [9.679, 2.09, 3.453], [7.684, 11.073, 4.332], [3.286, 6.126, 5.106], [8.822, 9.865, 7.419], [1.212, 4.697, 4.886], [3.764, 0.225, 8.557], [1.917, 4.145, 9.657], [5.337, 4.334, 6.777], [3.017, 8.94, 2.257], [2.545, 7.277, 9.937], [6.249, 7.897, 8.186], [5.167, 9.114, 5.383], [4.457, 7.326, 0.529], [9.752, 4.576, 4.318], [10.892, 2.755, 6.552], [8.435, 8.75, 9.939], [8.237, 4.657, 6.439], [10.825, 0.377, 1.325], [1.014, 3.897, 2.586], [2.022, 8.446, 5.397], [2.029, 5.653, 7.588], [5.825, 10.686, 2.098], [3.091, 4.951, 1.327], [6.884, 2.949, 4.489], [4.393, 3.081, 9.712], [7.379, 5.439, 3.466], [8.14, 8.218, 4.534], [10.17, 1.805, 8.72], [4.814, 5.676, 3.183], [0.22, 10.085, 3.321], [6.496, 6.464, 5.702], [8.524, 0.665, 10.729], [4.977, 1.322, 6.021], [7.313, 2.873, 1.372], [2.673, 1.986, 0.772], [9.665, 4.562, 1.834], [10.148, 7.184, 2.063], [1.09, 8.842, 0.383], [3.927, 3.413, 4.331], [10.958, 2.99, 11.006], [10.268, 0.08, 5.355], [8.65, 7.125, 7.142], [1.436, 1.568, 4.358], [0.82, 5.777, 0.254], [7.556, 7.946, 1.599], [5.507, 9.272, 10.427], [7.758, 4.004, 9.152], [5.441, 8.234, 2.816], [10.605, 10.34, 9.467], [3.679, 8.849, 8.033], [8.293, 1.617, 6.995], [5.775, 1.169, 10.809], [1.411, 1.201, 9.706], [5.06, 5.745, 9.159], [6.375, 10.709, 7.068], [1.744, 6.631, 2.897]], "Zr": [[5.711, 4.73, 4.843], [9.102, 3.427, 7.677], [1.65, 3.724, 0.593], [0.946, 6.144, 9.281], [3.148, 1.963, 5.497], [1.393, 6.622, 5.944], [4.679, 9.389, 1.087], [10.099, 0.23, 7.348], [0.859, 2.808, 8.525], [4.357, 10.403, 6.829], [9.696, 8.258, 8.451], [6.917, 1.181, 5.621], [8.317, 3.645, 2.969], [10.508, 1.006, 10.644], [6.166, 6.484, 1.77], [8.7, 6.283, 5.169], [3.749, 1.25, 10.284], [11.008, 5.789, 3.0], [9.814, 0.059, 3.371], [7.147, 9.281, 3.123], [2.246, 7.232, 0.91], [0.049, 3.034, 4.599]]}}, "structure_relaxed_by_dft": {"cubic_cell_side_angstrom": 11.198, "positions_angstrom": {"Hf": [[4.665, 7.669, 9.452], [2.822, 4.878, 3.39]], "La": [[9.818, 8.87, 0.624], [1.785, 9.783, 9.235], [9.403, 5.093, 10.951], [1.819, 10.992, 1.869], [7.087, 10.526, 9.315]], "Lu": [[6.754, 5.758, 7.766], [3.811, 7.935, 4.193], [7.071, 8.697, 6.386], [1.082, 10.298, 5.265], [7.165, 0.869, 1.134], [6.18, 3.649, 10.608], [3.704, 4.365, 8.147]], "O": [[3.054, 11.055, 5.366], [8.514, 10.441, 2.048], [10.328, 6.993, 9.95], [3.325, 10.571, 0.084], [0.787, 10.832, 7.29], [2.457, 2.72, 7.195], [0.464, 7.693, 7.831], [10.72, 6.82, 4.899], [6.94, 5.442, 0.335], [10.652, 4.505, 8.668], [9.64, 2.102, 3.48], [7.656, 11.104, 4.357], [3.276, 6.074, 5.148], [8.824, 9.879, 7.417], [1.19, 4.694, 4.89], [3.753, 0.192, 8.545], [1.938, 4.145, 9.664], [5.354, 4.324, 6.773], [3.035, 8.92, 2.257], [2.554, 7.285, 9.945], [6.255, 7.856, 8.198], [5.191, 9.118, 5.368], [4.469, 7.319, 0.531], [9.736, 4.598, 4.29], [10.875, 2.746, 6.565], [8.427, 8.761, 9.925], [8.293, 4.666, 6.448], [10.831, 0.402, 1.351], [1.019, 3.89, 2.595], [2.045, 8.422, 5.397], [2.004, 5.615, 7.586], [5.799, 10.725, 2.098], [3.122, 4.905, 1.34], [6.865, 2.975, 4.491], [4.37, 3.041, 9.677], [7.36, 5.458, 3.434], [8.152, 8.24, 4.52], [10.177, 1.802, 8.735], [4.773, 5.754, 3.21], [0.192, 10.043, 3.318], [6.515, 6.466, 5.695], [8.551, 0.627, 10.746], [4.952, 1.312, 6.019], [7.26, 2.945, 1.356], [2.676, 1.951, 0.78], [9.708, 4.439, 1.819], [10.061, 7.025, 1.867], [1.087, 8.838, 0.414], [3.922, 3.405, 4.314], [10.998, 2.978, 10.97], [10.247, 0.1, 5.353], [8.677, 7.14, 7.135], [1.402, 1.549, 4.336], [0.84, 5.749, 0.26], [7.527, 8.037, 1.599], [5.517, 9.255, 10.417], [7.759, 4.056, 9.169], [5.445, 8.259, 2.817], [10.62, 10.311, 9.507], [3.711, 8.816, 8.04], [8.266, 1.635, 7.038], [5.788, 1.153, 10.756], [1.43, 1.183, 9.695], [5.087, 5.676, 9.222], [6.363, 10.717, 7.074], [1.737, 6.62, 2.886]], "Zr": [[5.686, 4.757, 4.84], [9.104, 3.432, 7.723], [1.66, 3.704, 0.592], [0.951, 6.129, 9.286], [3.127, 1.948, 5.474], [1.374, 6.609, 5.942], [4.705, 9.385, 1.08], [10.089, 0.247, 7.335], [0.863, 2.808, 8.54], [4.351, 10.389, 6.814], [9.719, 8.287, 8.459], [6.898, 1.218, 5.642], [8.296, 3.646, 2.974], [10.53, 0.999, 10.652], [6.204, 6.522, 1.812], [8.72, 6.298, 5.16], [3.739, 1.223, 10.275], [11.001, 5.767, 2.934], [9.821, 0.076, 3.363], [7.118, 9.345, 3.168], [2.255, 7.246, 0.915], [0.029, 3.045, 4.601]]}}, "run_times": ["melt and quench on the learned potential PET-MAD-S 1.6 (with VASP's single points, to correct its pressure), 6 runs (97 to 102 atoms): 3,877 to 8,002 s each on 4 vCPUs (AMD EPYC, Intel Xeon).", "r²SCAN+rVV10 relaxation in VASP, 6 runs (97 to 102 atoms): 1,067 to 8,868 s each on 16 vCPUs (AMD EPYC, Intel Xeon).", "r²SCAN response to a field in VASP, 4 runs (97 to 102 atoms): 2,878 to 5,577 s each on 16 vCPUs (AMD EPYC).", "r²SCAN+rVV10 force constants in VASP, 4 runs (97 to 102 atoms): 886 to 1,566 s each on 16 vCPUs (AMD EPYC, Intel Xeon).", "r²SCAN+rVV10 elastic constants in VASP, 6 runs (97 to 102 atoms): 1,548 to 3,014 s each on 16 vCPUs (AMD EPYC).", "HSE06 levels in VASP, 4 runs (97 to 102 atoms): 447 to 1,025 s each on 16 vCPUs (AMD EPYC, Intel Xeon).", "r²SCAN optical spectrum in VASP, 4 runs (97 to 102 atoms): 822 to 1,597 s each on 16 vCPUs (AMD EPYC, Intel Xeon)."]}